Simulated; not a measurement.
{"formula": "MnCoPt6", "space_group": "C2/m", "property": "Bader charges", "method": {"name": "r²SCAN, with Bader's analysis of the density", "program": "our DFT code", "known_error": "In our tests on over 100 crystals, our DFT code's and VASP's mean charges of an element differed by 0.01 e in the median, and by about 0.3 e at most, in perchlorates, where our DFT code's match a calculation with all the electrons."}, "notes": ["Sites are numbered by element in the order of the structure's list, and are given only where an element's atoms differ by 0.05 e or more.", "A Bader charge is not an oxidation state: in a salt it's usually smaller, and in an alloy it also counts how the atoms share the space.", "Our own script averages the atoms' charges, and gives any maximum of the density on a bond between two like atoms of a non-metal or metalloid to those atoms.", "Electrons between the atoms, as in an electride, count as an atom's unless the density has a maximum there.", "The values leave out spin–orbit coupling.", "The remaining notes are on the crystal's structure and ground state.", "r²SCAN puts the magnetic metals Cr, Fe and Co too low in energy beside many of their compounds, so one that has been made can seem unstable, most of all where that element is among its competing phases.", "r²SCAN can give a metal moments that are too large, or that the real one lacks, and can choose the wrong order."], "structure": {"cell": {"a": 8.693, "b": 3.906, "c": 7.801, "beta": 116.69}, "sites": [["Mn", "2a", 0, 0, 0], ["Co", "2c", 0, 0, 0.5], ["Pt", "4i", 0.251, 0, 0.3765], ["Pt", "4i", 0.2476, 0, 0.8723], ["Pt", "4i", 0.5002, 0, 0.2504]], "relaxed_in": "r²SCAN", "starting_structure": "a calculated one from the Alexandria database"}, "values": {"mean_charges_e": {"Mn": 1.1, "Co": 0.74, "Pt": -0.31}, "charges_of_unlike_sites_e": {"Pt1": -0.29, "Pt2": -0.35, "Pt3": -0.28}, "mean_basin_volumes_Å3": {"Mn": 9.6, "Co": 10.0, "Pt": 16.5}}, "ground_state": {"method": "r²SCAN", "program": "our DFT code", "energy_above_hull_meV_per_atom": 60, "magnetic_order": "ferromagnetic"}, "run_times": {"this_property": ["Our DFT code, r²SCAN single point with Bader charges (8 atoms, 810 k-points, spin-polarised): 66 s on 16 vCPUs (Intel Xeon)."]}}